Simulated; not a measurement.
{"formula": "Cr(SeO3)F", "space_group": "P-1", "property": "relaxed structure and formation energy", "method": {"name": "r²SCAN+U (U = 1 eV on Cr)", "program": "dft", "known_error": "On oxides and halides with a U in our tests, it missed measured formation enthalpies by 0.03 eV per atom and volumes by 1% on average. Its competing phases and elements may have used any of our builds. Put on one zero, their energies agreed within 0.13 meV per atom in nine of ten, but about one magnetic run in fifty ended in another state."}, "notes": ["A learned potential took the relaxation's first steps, and DFT finished it. No distortion of lower symmetry was looked for, except any that an order of spins or orbitals brings, so the crystal may be unstable against one.", "The hull is built from a list of measured and predicted phases of these elements, in the same method. Most of those were relaxed by a learned potential and then loosely by DFT, which in a few left the potential's cell as it was.", "The energies of the metals with a U, and of O₂, F₂ and Cl₂, each have a shift that is fitted to measured formation enthalpies.", "In our tests on fluorides of Cr and Co, the method favoured the metal's higher valence by about 0.2 eV per metal atom, which bears on the energy above the hull.", "A label such as O1 counts that element's sites, in the structure's order.", "The formation energy is relative to Cr's fitted energy, trigonal Se, O₂'s fitted energy and F₂'s fitted energy.", "Our list of phases has no other structure of this formula, so none was compared.", "Its gap is called direct or indirect in the zone of the magnetic cell, which is twice as large as the crystal's primitive cell and folds its bands.", "In our tests on oxides, the gap in r²SCAN with a U missed measured ones by 0.5 eV on average, and was about as often too wide as too narrow.", "r²SCAN+U can choose the wrong magnetic order, or give one to a crystal that really has none."], "values": {"formation_energy_eV_per_atom": -1.78, "energy_above_hull_meV_per_atom": 0, "band_gap_eV": 2.78, "gap_is_direct": false, "least_direct_gap_eV": 2.86, "density_g_per_cm3": 4.47, "volume_Å3_per_atom": 12.26, "magnetic_order": "antiferromagnetic", "kind_of_order_is_decided_in_this_method": true, "net_moment_μB_per_formula_unit": 0.0, "dimensions_of_bonding": 3, "is_polar": false, "nearest_neighbours_Å": {"Se–O": 1.65, "Cr–F": 1.93}, "neighbours": {"Cr": "2 F at 1.93 and 1.96 Å and 4 O at 1.93 to 2.02 Å [CrF₂O₄ octahedron, angles 79 to 97°]", "Se": "3 O (1 at 1.65, 1 at 1.70 and 1 at 1.80 Å) [SeO₃ trigonal pyramid]", "O1": "1 Se at 1.80 Å and 2 Cr at 2.01 and 2.02 Å", "O2": "1 Se at 1.70 Å and 1 Cr at 1.95 Å (Se–O–Cr 127°)", "O3": "1 Se at 1.65 Å and 1 Cr at 1.93 Å (Se–O–Cr 141°)", "F": "2 Cr at 1.93 and 1.96 Å (176° apart)"}, "shortest_distances_of_other_pairs_Å": {"Cr–Cr": 3.1}, "lowest_mixture_of_other_formulas": [{"formula": "Cr2(SeO3)3", "space_group": "P6_3/m", "share_of_atoms": 0.778, "formation_energy_eV_per_atom": -1.418, "structure_is_by_analogy": true}, {"formula": "CrF3", "space_group": "R-3c", "share_of_atoms": 0.222, "formation_energy_eV_per_atom": -3.044, "structure_is_from": "the Materials Project"}], "energy_above_that_mixture_meV_per_atom": -1}, "structure": {"cell": {"a": 3.886, "b": 6.267, "c": 6.313, "alpha": 101.98, "beta": 89.93, "gamma": 101.75}, "sites": [["Cr", "2i", 0.0721, 0.2163, 0.1795], ["Se", "2i", 0.205, 0.7778, 0.3295], ["O", "2i", 0.0389, 0.1181, 0.8541], ["O", "2i", 0.1214, 0.2691, 0.4952], ["O", "2i", 0.2135, 0.5297, 0.1779], ["F", "2i", 0.4273, 0.7944, 0.8167]], "relaxed_in": "r²SCAN+U (U = 1 eV on Cr)", "before_relaxation": {"source": "a calculated one from the Open Quantum Materials Database", "space_group": "P-1", "cell": {"a": 3.902, "b": 6.247, "c": 6.269, "alpha": 101.07, "beta": 91.44, "gamma": 101.05}, "sites": [["Cr", "2i", 0.0762, 0.2206, 0.178], ["Se", "2i", 0.2094, 0.7787, 0.3372], ["O", "2i", 0.0416, 0.1151, 0.851], ["O", "2i", 0.1312, 0.2787, 0.4983], ["O", "2i", 0.2304, 0.5354, 0.1743], ["F", "2i", 0.4261, 0.7977, 0.8119]]}}, "notes_on_the_results": {"notes": ["Through its 4 O and 2 F, Cr shares an edge with 1 Cr, and corners with 2 Cr (Cr–F–Cr 176°) and 4 Se. Through its 3 O, Se shares corners with 4 Cr.", "The relaxed crystal is itself among the listed phases, one built by analogy with a form of ScSeO₃F.", "Occupations of the d shells' natural orbitals, out of 1 for each spin, with U = 1 eV on Cr: Cr, majority 0.98, 0.97 × 2, 0.30, 0.24 and minority 0.24, 0.19, 0.09 × 2, 0.08."]}, "run_times": {"relaxation_and_ground_state": ["The learned potential PET-OMat, first guess at the structure, which DFT may not use (12 atoms): 11 s on 4 vCPUs (AMD EPYC).", "r²SCAN+U single point, 8 runs (12 atoms): from 8 s (45 k-points, light settings) to 16 s (72 k-points, spin-polarised) on 4 vCPUs (AMD EPYC), summing to 93 s.", "r²SCAN+U single point, 17 runs (spin-polarised): from 4 s (24 atoms, 24 k-points, light settings) to 24 s (24 atoms, 144 k-points) on 16 vCPUs (AMD EPYC), summing to 2.6 min.", "r²SCAN+U relaxation, 2 runs (spin-polarised): 16 s (12 atoms, 72 k-points, 8 steps) and 55 s (24 atoms, 144 k-points, 5 steps) on 16 vCPUs (AMD EPYC).", "r²SCAN+U single point with band energies, 3 runs (24 atoms, 144 k-points, spin-polarised): from 25 s (bands at 30 k-points) to 36 s (bands at 101 k-points) on 16 vCPUs (AMD EPYC), summing to 88 s.", "Together these used 91 vCPU-minutes."]}}